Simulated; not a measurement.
{"step": "C2H2* → CHC* + H*", "face": "Al₃Ta(110)", "about": "Part of a network of reactions for the thermal atomic layer deposition of Al3Ta on itself. The slab was cut from the crystal at rev-vdW-DF2's lattice (a = 3.846, c = 8.550 Å), and is 8.1 Å thick, with its lowest 57% of atoms held and Al outermost. In rev-vdW-DF2 it had the lowest surface energy of 23 endings of 9 low-index faces that aren't polar, each in its smallest cell, at chemical potentials midway between those of the film's equilibria with its two neighbouring solids. In rev-vdW-DF2's tests of this slab with Cl, CO and an adatom, a finer k-mesh than the energies' moved an energy of adsorption by up to 0.01 eV (0.7%), a wider cell (where the site was the same) by 0.01 eV (0.6%), and more held layers by 0.04 eV (2.3%), where the percentages are of those energies' mean size.", "method": "Plane-wave PAW DFT in our DFT code. rev-vdW-DF2 made the structures and vibrations, from starts that learned potentials proposed, and r²SCAN+rVV10, optB88-vdW and RPBE are single points on those structures. optB88-vdW is close kin to rev-vdW-DF2, so their agreement shows little, and RPBE has no dispersion, so it binds large fragments too weakly. A star marks what is adsorbed. Each fragment is alone in its cell on a clean face, where a film that grows is crowded and rough. Energies are electronic, with no zero-point energy unless they say so. The slab is Al66Ta18, with its lowest 48 atoms held, in a cell of 1.40 nm² by 25 Å, with a dipole correction. Its k-mesh is 2×2 shifted for structures and 3×3 for energies, which are extrapolated from a Gaussian smearing of 0.2 eV. Each energy had a search for lower electronic states. rev-vdW-DF2's also tested for a magnet, and the other methods have spin only where it found one. Wavenumbers are with the slab held still, so by the reduced mass the stretch of a bond to one of its atoms is too low, by up to about half where that atom is much the lighter. Reactants and products are each at their lowest found, and apart, from runs that aren't among those timed here. Free molecules and solids were relaxed in rev-vdW-DF2 too, in cells and meshes of their own, and each method has one cutoff for them and the slab. Atoms count as bonded within 1.22 times the sum of their covalent radii plus 0.1 Å, and hollows of different stacking aren't told apart.", "search": "The learned potential PET-MAD began 18 scans and 40 guesses with the bonds half made, and refined the lowest, which it also tried at 24 other places. Another learned potential climbed from 32 copies of the lowest tops. DFT tried 2 of the lowest paths, and a lower one may exist. Moves between sites and conformers are taken to be faster than the step. One calculator jumped between all these structures, which is the likely cause of any warning on its trajectory's energy.", "known_errors": ["Against 15 barriers of small molecules on Ru, Rh, Ir and NiAl, derived from measurements (three are those of functionals that match molecular beams, one of them RPBE), the mean absolute error was 0.41 eV (46% of the mean size) in rev-vdW-DF2, 0.50 (55%) in r²SCAN+rVV10, 0.35 (39%) in optB88-vdW and 0.16 (18%) in RPBE. On average rev-vdW-DF2 put the 7 from the gas 0.56 eV (77%) too low, the 5 splittings on the surface 0.29 eV (31%) too low and the 3 recombinations 0.28 eV (22%) too high. In rev-vdW-DF2, 29 differences between them of over 0.2 eV (0.87 on average) were 58% off, and 86% had the right sign. So rev-vdW-DF2 missed our pass mark (0.2 eV and 25%, with differences under 50% off and 85% right in sign). RPBE met it. Trends between faces are barely tested. No measured case had a halogen, a precursor or a large ligand, or was on Mo or a silicide.", "A random 162 steps were searched again on PET-MAD alone, about three times as hard and from another seed. In rev-vdW-DF2 its top was over 0.1 eV lower (about 14% of a typical barrier) in 24, and that much higher in 11. Only 10 of the lower ones were converged saddles that lead to the products, and those were at most 0.5 eV lower.", "As a test of the program alone, VASP made r²SCAN+rVV10 single points on the same structures for 1099 steps of smaller fragments without spin. Its barriers differed from our DFT code's by a mean 0.004 eV (0.6% of their mean size), and by at most 0.03."], "outcome": "The top is a saddle that was converged on DFT's forces, with a negative curvature along its mode. DFT relaxations from its two sides gave the structures before and after it. Those could stop at 0.05 eV/Å, so either may be a shelf and no true minimum.", "top_above_the_reactants_eV": {"rev-vdW-DF2": 1.23, "r²SCAN+rVV10": 1.29, "optB88-vdW": 1.28, "RPBE": 1.29, "range": "0.06 eV, 5% of their mean size (0.06 eV without RPBE)"}, "top_above_the_free_molecule_eV": {"rev-vdW-DF2": -0.55, "r²SCAN+rVV10": -0.59, "optB88-vdW": -0.47, "RPBE": 0.13, "range": "0.72 eV, 166% of their mean size (0.12 eV without RPBE)", "signs": "differ, but only by RPBE's"}, "reaction_energy_eV": {"rev-vdW-DF2": 0.6, "r²SCAN+rVV10": 0.62, "optB88-vdW": 0.59, "RPBE": 0.6, "range": "0.03 eV, 5% of their mean size (0.03 eV without RPBE)", "signs": "agree"}, "rates": {"about": "By transition-state theory, at kT/h over the highest in free energy of the top and the two sides, with no tunnelling, diffusion or count of equivalent paths. Where two fragments meet, a constant is per site, and is to be multiplied by both coverages. The adsorbate's atoms vibrate harmonically on a rigid slab, with imaginary modes and those under 50 cm⁻¹ raised to that, which understates the entropy of what is loosely bound.", "°C": [200, 300, 400], "forward": {"rev-vdW-DF2_zero_point_change_to_the_top_eV": -0.18, "rev-vdW-DF2_prefactor_over_the_top_at_300_°C_per_s": "1.1e+13", "log10_rate_constant_per_s": {"rev-vdW-DF2": [1.8, 3.8, 5.3], "r²SCAN+rVV10": [1.2, 3.3, 4.8], "optB88-vdW": [1.2, 3.4, 4.9], "RPBE": [1.1, 3.3, 4.8], "range": [0.7, 0.5, 0.5], "range_without_RPBE": [0.6, 0.5, 0.5]}}, "backward": {"rev-vdW-DF2_zero_point_change_to_the_top_eV": -0.03, "rev-vdW-DF2_prefactor_over_the_top_at_300_°C_per_s": "1.1e+13", "log10_rate_constant_per_s": {"rev-vdW-DF2": [6.6, 7.8, 8.6], "r²SCAN+rVV10": [6.2, 7.4, 8.3], "optB88-vdW": [5.9, 7.2, 8.1], "RPBE": [6.0, 7.3, 8.2], "range": [0.7, 0.6, 0.5], "range_without_RPBE": [0.7, 0.6, 0.5]}}, "from_the_gas": {"about": "Of an ideal gas that is trapped at every collision, and then either leaves or takes this step, on 15 sites a nm².", "collisions_per_site_and_s_at_10_Pa": [16000.0, 14000.0, 13000.0], "log10_chance_per_collision": {"rev-vdW-DF2": [0.0, 0.0, 0.0], "r²SCAN+rVV10": [0.0, 0.0, 0.0], "optB88-vdW": [0.0, 0.0, -0.1], "RPBE": [-4.0, -3.9, -3.8], "range": [4.0, 3.9, 3.8], "range_without_RPBE": [0.0, 0.0, 0.1]}}}, "in_rev-vdW-DF2": {"apart": {"C2H2*": "C to 1 Al and 1 Ta; C to 2 Al", "CHC*": "C to 2 Al and 1 Ta; C to 2 Al", "H*": "H to 2 Al"}, "along_the_path": {"before": {"eV_against_the_top_on_the_structures_mesh": -1.19, "parting_C1–H2_Å": 1.1, "bonded": "C to 1 Al and 1 Ta; C to 2 Al"}, "top": {"eV_against_the_top_on_the_structures_mesh": 0.0, "parting_C1–H2_Å": 1.62, "bonded": "C to 2 Al and 1 Ta; H to 1 Al and 1 Ta; C to 2 Al"}, "after": {"eV_against_the_top_on_the_structures_mesh": -0.28, "parting_C1–H2_Å": 2.3, "bonded": "C to 2 Al and 1 Ta; H to 2 Al and 1 Ta; C to 2 Al"}}, "at_the_top": {"bonds_to_the_slab_Å": {"C1–Ta(s)": [2.0], "C1–Al(s)": [2.12, 2.16], "H2–Ta(s)": [1.88], "H2–Al(s)": [1.96], "C3–Al(s)": [2.06, 2.12]}, "own_bonds_Å": {"C1–C3": 1.36, "C3–H4": 1.09}, "bader_charge_e": -2.35, "bader_charges_e": {"C1": -1.11, "H2": -0.42, "C3": -0.91, "H4": 0.08}, "work_function_eV": {"clean": 4.01, "with_it": 3.92}, "d_band_centre_of_the_bonded_atoms_when_clean_eV": 0.47, "largest_move_of_a_slab_atom_Å": 0.35, "wavenumbers_cm-1": "732i 301 328 359 433 474 517 638 855 1360 1468 3047", "structure_Å": "C1 0.00 0.00 0.64; H2 -0.82 1.39 0.48; C3 -0.05 -1.00 1.57; H4 0.02 -0.98 2.66; Ta(s) -0.03 0.89 -1.15; Al(s) 1.47 -1.45 0.17; Al(s) -1.51 -1.47 0.20; Al(s) -1.35 3.23 0.10"}}, "notes": ["No barrier was sought between the gas and its adsorbed state."], "run_times": ["a search for a fragment's poses with the learned potential PET-MAD (88 atoms): 194 s on 16 vCPUs (Intel Xeon).", "a search for a step's saddles with the learned potential PET-MAD (88 atoms): 318 s on 16 vCPUs (Intel Xeon).", "rev-vdW-DF2 search for a saddle and its ends in our DFT code, with the learned potential PET-MAD choosing the steps (88 atoms): 703 s on 16 vCPUs (AMD EPYC).", "rev-vdW-DF2 relaxation of a slab in our DFT code (84 atoms): 35 s on 16 vCPUs (AMD EPYC).", "rev-vdW-DF2 single point on a slab in our DFT code, with a search for lower electronic states, 3 runs (84 to 88 atoms): 18 to 299 s each on 16 vCPUs (AMD EPYC).", "r²SCAN+rVV10 single point on a slab in our DFT code, with a search for lower electronic states, 2 runs (84 to 88 atoms): 126 to 146 s each on 16 vCPUs (AMD EPYC).", "optB88-vdW single point on a slab in our DFT code, with a search for lower electronic states, 2 runs (84 to 88 atoms): 29 to 101 s each on 16 vCPUs (AMD EPYC).", "RPBE single point on a slab in our DFT code, with a search for lower electronic states, 2 runs (84 to 88 atoms): 28 to 55 s each on 16 vCPUs (AMD EPYC).", "searches for saddles and their ends with a learned potential, and not DFT (88 atoms): 6 s on one shared H100.", "rev-vdW-DF2 force constants of an adsorbate by finite differences in our DFT code (88 atoms): 356 s on 16 vCPUs (AMD EPYC)."]}